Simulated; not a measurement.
{"formula": "CaLa2RuO6", "space_group": "P2_1/c", "property": "effective masses", "method": {"name": "r²SCAN without spin–orbit coupling or phonons, as the bare bands' conductivity masses, averaged over each edge's carriers at 300 K", "program": "The DFT code and BoltzTraP2 26.3.1", "known_error": "We have no test on magnets or on bands as narrow as its electrons' and holes', whose masses depend strongly on the functional, and whose real carriers often hop as small polarons."}, "notes": ["A carrier's mass is the harmonic mean over directions.", "The distance to the next band is the least at one k-point, among the states within 0.1 eV of the edge.", "A density-of-states mass is that of one band with both spins which would hold as many carriers.", "The moments are held in their order, which a real crystal may have lost at 300 K. Another order, even of nearly the same energy, can halve or double a heavy mass.", "Coordinates of k are in the reciprocal axes of the conventional cell.", "The remaining notes are on the crystal's structure and ground state.", "r²SCAN can choose the wrong magnetic order, or give one to a crystal that really has none."], "caution": "Some of these results are doubtful; see the notes after them.", "values": {"electron_mass_mₑ": 10, "electron_masses_by_direction_mₑ": {"at 7° from a": 7.9, "along b": 9.1, "at 7° from the normal to the ab plane": 16}, "electron_density_of_states_mass_mₑ": 5.6, "effective_density_of_conduction_states_at_300_K_per_cm3": 3.4e+20, "conduction_bottom_at": "Γ", "distance_to_the_next_conduction_band_of_its_spin_eV": 0.0, "distance_to_the_conduction_bottom_of_the_other_spin_eV": 1.72, "hole_mass_mₑ": 5.8, "hole_masses_by_direction_mₑ": {"along b": 3.8, "at 9° from c": 5.2, "at 9° from the normal to the bc plane": 17}, "hole_density_of_states_mass_mₑ": 6.5, "effective_density_of_valence_states_at_300_K_per_cm3": 4.2e+20, "valence_top_at": "near k = (0, 0.31, 0)", "distance_to_the_next_valence_band_of_its_spin_eV": 0.0, "distance_to_the_valence_top_of_the_other_spin_eV": 0.6}, "structure": {"cell": {"a": 5.694, "b": 5.899, "c": 9.863, "beta": 124.31}, "sites": [["Ca", "2a", 0, 0, 0], ["La", "4e", 0.2669, 0.0605, 0.7516], ["Ru", "2d", 0.5, 0, 0.5], ["O", "4e", 0.1579, 0.0364, 0.2677], ["O", "4e", 0.2638, 0.6811, 0.0503], ["O", "4e", 0.3821, 0.2137, 0.0628]], "relaxed_in": "r²SCAN", "starting_structure": "a calculated one from the Alexandria database"}, "ground_state": {"method": "r²SCAN", "program": "dft", "energy_above_hull_meV_per_atom": 8, "magnetic_order": "ferromagnetic"}, "notes_on_the_results": {"notes": ["The gap of these bands, 0.50 eV, is well under HSE06's, 1.96, but HSE06 can overstate the gaps of such compounds, so either may be the nearer.", "The real crystal may be a metal, without these band edges.", "The remaining notes are on the crystal's structure and ground state.", "Without a U, the gap in r²SCAN of a compound with moments on an open d shell can be several times too narrow.", "The ground state leaves out spin–orbit coupling, which is strong on Ru, and can change or remove the moments, and with them the order and any gap."]}, "run_times": {"this_property": ["r²SCAN single point with band energies, 6 runs (20 atoms, 160 k-points, spin-polarised): from 34 s (bands at 1 k-point) to 84 s (bands at 320 k-points) on 16 vCPUs (AMD EPYC), summing to 6.1 min.", "BoltzTraP2, band interpolation and Boltzmann transport (20 atoms, 6 bands, 498 irreducible k-points): 5 s on 4 vCPUs (AMD EPYC).", "Together these used 98 vCPU-minutes."]}}